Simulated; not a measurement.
{"formula": "Ba3MgTa2O9", "space_group": "P-3m1", "property": "orbital make-up of the electronic states", "method": {"name": "r²SCAN, with Löwdin's projections of the states", "program": "our DFT code", "known_error": "In our tests on 61 crystals, our DFT code and VASP agreed within 0.05 eV on a centre and 1 point on a share nine times in ten, but another choice of orbitals often changes a share by 10 to 60% of itself, and typically moves a centre by 0.1 eV, or by 0.3 for an early metal's d and 0.7 for a metal's p."}, "notes": ["Our DFT code projects the states on free atoms' orbitals, made orthogonal by Löwdin's method, and our own script averages over energy, so counts and shares are approximate.", "A shell's centre is the mean energy of the middle 80% of its filled states, over all its element's atoms, and its marks are the means around their 10% and 90% points. Its count includes its share of the bonds, so a formally empty shell has one too.", "What a shell has below the lowest energy that is counted, as in the 2s bands of N, O and F, is left out, so its count can be short.", "Energies are from the valence-band top, and states are counted down to −12 eV, or −17 for Ba 5p. A shell may have gaps between its marks, so its centre is a mean and needn't be a level. Weight in a distant band can pull a mark far out, and the centre too.", "The shares of the highest filled and the lowest empty state are means over any states that are degenerate with them. Those within 0.3 eV can differ, since a flatter band nearby can outweigh that state.", "The rest of the states lies in shells that aren't named, such as most elements' outer s, or in no orbital, as between the atoms. Most metals' empty p shells aren't projected on, so their neighbours' counts and shares take in part of that weight.", "The empty d shell of Ba is projected on for the shares, and not for the counts.", "The d shell of Ba is wide enough to take in part of the neighbours' states, so its weight in the filled states can be too high.", "These states are calculated without spin–orbit coupling, which would split Ba 5p and Ta 5d.", "The remaining notes are on the crystal's structure and ground state.", "In a wide-gap oxide of Ti, V, Nb, Ta, Mo or W, the gap in r²SCAN is typically 0 to 15% below the measured edge of absorption, by our tests."], "structure": {"cell": {"a": 5.781, "c": 7.102}, "sites": [["Ba", "1a", 0, 0, 0], ["Ba", "2d", "1/3", "2/3", 0.3363], ["Mg", "1b", 0, 0, 0.5], ["Ta", "2d", "1/3", "2/3", 0.823], ["O", "3e", 0.5, 0, 0], ["O", "6i", 0.1719, 0.8281, 0.6752]], "relaxed_in": "r²SCAN", "starting_structure": "a measured one from the Crystallography Open Database"}, "values": {"filled_shells": {"Ba 5p": {"electrons_per_atom": 5.9, "centre_eV": -10.28, "lower_mark_eV": -10.6, "upper_mark_eV": -8.9}, "Ta 5d": {"electrons_per_atom": 2.4, "centre_eV": -3.25, "lower_mark_eV": -5.1, "upper_mark_eV": -2.2}, "O 2p": {"electrons_per_atom": 5.1, "centre_eV": -1.86, "lower_mark_eV": -4.0, "upper_mark_eV": -0.4}}, "shares_within_0.3_eV_of_the_valence_band_top_percent": {"O 2p": 97, "Ba 5d": 2, "the rest": 1}, "shares_within_0.3_eV_of_the_conduction_band_bottom_percent": {"Ta 5d": 70, "O 2p": 15, "Ba 5d": 10, "the rest": 5}, "shares_of_the_highest_filled_state_percent": {"O 2p": 99, "the rest": 1}, "shares_of_the_lowest_empty_state_percent": {"Ta 5d": 69, "O 2p": 15, "Ba 5d": 10, "the rest": 6}}, "ground_state": {"method": "r²SCAN", "program": "our DFT code", "energy_above_hull_meV_per_atom": 0, "magnetic_order": "none"}, "notes_on_the_results": {"notes": ["The highest energy at which Ba 5p holds most of the states is −9.93 eV, and the next band begins 5.00 eV above that."]}, "run_times": {"this_property": ["Our DFT code, r²SCAN single point with density of states, 2 runs (15 atoms, 100 k-points, 968-point k-mesh for the density of states): 12 s each on 16 vCPUs (AMD EPYC).", "Of these, the runs added for the analysis of the shells used 3.2 vCPU-minutes.", "Of these, the runs added for the analysis of the band edges used 3.2 vCPU-minutes."]}}